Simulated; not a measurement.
{"formula": "W3Mo", "space_group": "Fm-3m", "property": "plasma frequency and Fermi velocity", "method": {"name": "r²SCAN", "program": "The DFT code and BoltzTraP2 26.3.1", "known_error": "In our tests on 28 metals, its plasma frequencies missed the measured ones by 13% in the median and were mostly too high, most of all in the magnets Fe and FeSn, at 1.7 and 2.6 times the measured."}, "notes": ["BoltzTraP2 interpolated the bands from 1771 irreducible k-points. The sums over the Fermi surface are at 300 K, without spin–orbit coupling. The plasma frequency is Drude's, unscreened. All electrons are taken to have one mean free path λ, which isn't calculated. Correlations that make electrons heavier are left out."], "structure": {"cell": {"a": 6.329}, "sites": [["W", "4a", 0, 0, 0], ["W", "8c", 0.25, 0.25, 0.25], ["Mo", "4b", 0.5, 0.5, 0.5]], "relaxed_in": "r²SCAN", "starting_structure": "a calculated one from the Open Quantum Materials Database"}, "values": {"plasma_frequency_eV": 7.18, "rms_fermi_velocity_1e5_m_per_s": 8.75, "resistivity_times_mean_free_path_1e-16_ohm_m2": 8.94}, "ground_state": {"method": "r²SCAN", "program": "dft", "energy_above_hull_meV_per_atom": 2, "magnetic_order": "none"}, "run_times": {"this_property": ["r²SCAN single point with band energies, 8 runs (4 atoms, 9×9×9 k-mesh): from 5 s (bands at 56 k-points) to 10 s (bands at 680 k-points) on 4 vCPUs (AMD EPYC), summing to 57 s.", "r²SCAN single point with band energies (4 atoms, 9×9×9 k-mesh, bands at 1,771 k-points): 9 s on 16 vCPUs (AMD EPYC).", "BoltzTraP2, band interpolation and Boltzmann transport, 5 runs (4 atoms): from 11 s (4 bands, 56 irreducible k-points) to 44 s (5 bands, 1,771 irreducible k-points) on 4 vCPUs (Intel Xeon), summing to 94 s.", "Together these used 12 vCPU-minutes."]}}